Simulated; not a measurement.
{"formula": "BaGdFe2O5", "space_group": "Pmma", "property": "a calculation that gave no result", "of": {"calculation": "magnetocrystalline anisotropy", "settings": {"functional": "r2SCAN", "self-consistent": true}}, "method": {"name": "magnetocrystalline anisotropy, for the crystal as relaxed in r²SCAN+U (U = 2.5 eV on Fe)", "program": "dft"}, "notes": ["The remaining notes are on the crystal's structure and ground state.", "In our tests on oxides, the gap in r²SCAN with a U missed measured ones by 0.5 eV on average, and was about as often too wide as too narrow.", "r²SCAN+U can choose the wrong magnetic order, or give one to a crystal that really has none."], "caution": "The crystal's structure or ground state is in some doubt; see the notes after the results.", "structure": {"cell": {"a": 8.117, "b": 3.861, "c": 7.597}, "sites": [["Ba", "2a", 0, 0, 0], ["Gd", "2c", 0, 0, 0.5], ["Fe", "2f", 0.25, 0.5, 0.2529], ["Fe", "2f", 0.25, 0.5, 0.7326], ["O", "2e", 0.25, 0, 0.3114], ["O", "2e", 0.25, 0, 0.6811], ["O", "2f", 0.25, 0.5, 0.0046], ["O", "4j", 0.0131, 0.5, 0.3087]], "relaxed_in": "r²SCAN+U (U = 2.5 eV on Fe)", "starting_structure": "a measured one from the Crystallography Open Database"}, "ground_state": {"method": "r²SCAN+U", "program": "dft", "energy_above_hull_meV_per_atom": 12, "magnetic_order": "antiferromagnetic"}, "notes_on_the_results": {"notes": ["The anisotropy is not settled, since the spins' response to spin–orbit coupling comes out unstable. An unstable response may be the method's fault, or the calculated collinear order may be no minimum.", "The remaining notes are on the crystal's structure and ground state.", "The lowest calculated mixture of competing phases rests on the fitted energy of Fe, with which that metal's compounds are usually off by 0.1 eV for each of its atoms, and seldom by over 0.3. Alloys and other metal-rich compounds of Fe are left out in r²SCAN+U, and one of them might lower the mixture."]}, "run_times": {"this_calculation": ["r²SCAN single point with force-theorem magnetic anisotropy, stopped by an error, 3 runs (36 atoms, 3×3×3 k-mesh, spin-polarised): 2.7 to 6.7 min each on 16 vCPUs, summing to 15 min."]}}